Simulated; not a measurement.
{"formula": "SrC8", "space_group": "Fddd", "property": "orbital make-up of the electronic states", "method": {"name": "r²SCAN, with Löwdin's projections of the states", "program": "our DFT code", "known_error": "In our tests on 61 crystals, our DFT code and VASP agreed within 0.05 eV on a centre and 1 point on a share nine times in ten, but another choice of orbitals often changes a share by 10 to 60% of itself, and typically moves a centre by 0.1 eV, or by 0.3 for an early metal's d and 0.7 for a metal's p."}, "notes": ["Our DFT code projects the states on free atoms' orbitals, made orthogonal by Löwdin's method, and our own script averages over energy, so counts and shares are approximate.", "A shell's centre is the mean energy of the middle 80% of its filled states, over all its element's atoms, and its marks are the means around their 10% and 90% points. Its count includes its share of the bonds, so a formally empty shell has one too.", "Energies are from the Fermi level, and states are counted down to −17 eV. A shell may have gaps between its marks, so its centre is a mean and needn't be a level. Weight in a distant band can pull a mark far out, and the centre too.", "Densities of states are of both spins, and are converged to about 5%, except beside narrow peaks and in dips. Those at the Fermi level are averaged over about 0.1 eV, so beside a steep edge they take in its tail.", "The rest of the states lies in shells that aren't named, such as most elements' outer s, or in no orbital, as between the atoms. Most metals' empty p shells aren't projected on, so their neighbours' counts and shares take in part of that weight.", "The empty d shell of Sr is projected on for the shares, and not for the counts.", "The d shell of Sr is wide enough to take in part of the neighbours' states, so its weight at the Fermi level can be too high."], "structure": {"origin_choice": 2, "cell": {"a": 4.975, "b": 8.622, "c": 19.15}, "sites": [["Sr", "8a", 0.125, 0.125, 0.125], ["C", "32h", 0.1243, 0.2914, 0.7474], ["C", "32h", 0.1244, 0.2918, 1]], "relaxed_in": "r²SCAN", "starting_structure": "a calculated one from the Open Quantum Materials Database"}, "values": {"filled_shells": {"C 2p": {"electrons_per_atom": 3.0, "centre_eV": -7.84, "lower_mark_eV": -13.5, "upper_mark_eV": -3.2}}, "states_at_the_fermi_level_per_eV_per_atom": 0.19, "mean_states_per_eV_per_atom_in_ranges_from_the_fermi_level": {"−1.5 to 0 eV": 0.14, "−0.3 to 0 eV": 0.19, "0 to 0.3 eV": 0.19, "0 to 1.5 eV": 0.19}, "shares_at_the_fermi_level_percent": {"C 2p": 70, "Sr 4d": 19, "the rest": 11}, "states_at_the_fermi_level_per_eV_per_atom_of_its_element": {"Sr 4d": 0.31, "C 2p": 0.15}}, "ground_state": {"method": "r²SCAN", "program": "our DFT code", "energy_above_hull_meV_per_atom": 2, "magnetic_order": "none"}, "notes_on_the_results": {"notes": ["Within 1.5 eV of the Fermi level the density of states, per eV and atom and averaged over about 0.1 eV, is highest (0.31) at the upper end of that range. Within 1.5 eV of the Fermi level it is lowest (0.029) at the lower end of that range."]}, "run_times": {"this_property": ["Our DFT code, r²SCAN single point with density of states, 2 runs (18 atoms, 9×9×9 k-mesh, 16×16×16 k-mesh for the density of states): 55 to 96 s each on 16 vCPUs.", "Of these, the runs added for the analysis of the shells (methods run: r²SCAN) used 26 vCPU-minutes.", "Of these, the runs added for the analysis of the Fermi level (methods run: r²SCAN) used 15 vCPU-minutes.", "A calculation may also rest on runs that weren't added for it."]}}